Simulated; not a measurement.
{"formula": "Ho(OH)2Cl", "space_group": "P2_1/m", "property": "Bader charges", "method": {"name": "r²SCAN+rVV10, with Bader's analysis of the density", "program": "our DFT code", "known_error": "In our tests on ten compounds of lanthanides with 4f in the core, our DFT code's charge on the lanthanide was 0.03 to 0.08 e higher than VASP's, and no other element's differed by more."}, "notes": ["A Bader charge is not an oxidation state: in a salt it's usually smaller, and in an alloy it also counts how the atoms share the space.", "Our own script averages the atoms' charges, and gives any maximum of the density on a bond between two like atoms of a non-metal or metalloid to those atoms.", "The remaining notes are on the crystal's structure and ground state.", "Ho is calculated as trivalent, with its 4f electrons held in the core, so their moment and levels are left out. Its PAW file is pslibrary's, regenerated with an added f projector that was set by agreement with VASP.", "The gap in r²SCAN+rVV10 is usually too narrow, but the 4f levels that are left out, above all Pr's and Tb's, can really lie inside a wide gap, and make the real one narrower still."], "values": {"mean_charges_e": {"Ho": 2.25, "O": -1.33, "H": 0.59, "Cl": -0.77}, "mean_basin_volumes_Å3": {"Ho": 13.0, "O": 12.7, "H": 2.1, "Cl": 26.0}}, "structure": {"cell": {"a": 6.112, "b": 3.578, "c": 6.561, "beta": 106.97}, "sites": [["Ho", "2e", 0.2132, 0.25, 0.3863], ["O", "2e", 0.0506, 0.25, 0.6614], ["O", "2e", 0.6039, 0.25, 0.4095], ["H", "2e", 0.1496, 0.25, 0.8067], ["H", "2e", 0.6236, 0.25, 0.2683], ["Cl", "2e", 0.7321, 0.25, 0.9297]], "relaxed_in": "r²SCAN+rVV10", "starting_structure": "a measured one from the Crystallography Open Database"}, "ground_state": {"method": "r²SCAN+rVV10", "program": "our DFT code", "energy_above_hull_meV_per_atom": 0, "magnetic_order_without_4f_moments": "none"}, "run_times": {"this_property": ["Our DFT code, r²SCAN+rVV10 single point with Bader charges (12 atoms, 280 k-points): 10 s on 16 vCPUs (AMD EPYC)."]}}